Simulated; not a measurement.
{"formula": "VIr3Al2", "space_group": "P4/mmm", "property": "Mössbauer parameters", "of": {"nucleus": "193Ir"}, "method": {"name": "r²SCAN", "program": "dft", "known_error": "These runs use the DFT code's usual PAW data, as the ground state did."}, "notes": ["The hyperfine field rests on the calculated magnetic order, leaves out its orbital and dipolar parts, which can be as large, and isn't given as a value. It has hardly been tested at this nucleus, and may be several times off.", "Spin–orbit coupling is left out, which can move the gradients at and beside Ir. In our tests it moved some heavy elements' by next to nothing, and Bi's in Bi₂Se₃ by over half.", "The gradients are those of the magnetic state, whose order, uneven filling of the orbitals or slight distortion can give a site a gradient or an asymmetry that the structure's symmetry forbids.", "The remaining notes are on the crystal's structure and ground state.", "r²SCAN can give a metal moments that are too large, or that the real one lacks, and can choose the wrong order."], "caution": "The crystal's structure or ground state is in some doubt; see the notes after the results.", "structure": {"cell": {"a": 2.881, "c": 9.807}, "sites": [["V", "1a", 0, 0, 0], ["Ir", "1d", 0.5, 0.5, 0.5], ["Ir", "2h", 0.5, 0.5, 0.1783], ["Al", "2g", 0, 0, 0.3391]], "relaxed_in": "r²SCAN", "starting_structure": "a calculated one from the Alexandria database"}, "values": {"sites": {"Ir1": {"isomer_shift_mm_per_s": -0.31, "quadrupole_splitting_mm_per_s": 2.67, "Vzz_1e21_V_per_m2": 17.3, "asymmetry": 0, "Vzz_axis": "along c", "contact_hyperfine_field_T": null}, "Ir2": {"isomer_shift_mm_per_s": 0.53, "quadrupole_splitting_mm_per_s": 1.64, "Vzz_1e21_V_per_m2": 10.6, "asymmetry": 0.01, "Vzz_axis": "along c", "contact_hyperfine_field_T": null}}, "mean_isomer_shift_mm_per_s": 0.25}, "ground_state": {"method": "r²SCAN", "program": "dft", "energy_above_hull_meV_per_atom": 16, "magnetic_order": "antiferromagnetic"}, "notes_on_the_results": {"notes": ["The parameters are for atoms at rest. Velocities are for the γ ray of 73 keV. The splitting has the sign of eQVzz, for the ground level's tabulated quadrupole moment Q of +751 mb (Stone, IAEA, INDC(NDS)-0833, 2021). A site's number counts its element's sites in the structure's order.", "At Ir1 the calculation gives a contact hyperfine field of zero.", "At Ir2 the calculation gives a contact hyperfine field of size 12.7 T.", "By Löwdin's projections in the DFT code, Ir1's d orbitals hold 8.21 electrons, and dxy + dx²−y² − (dxz + dyz)/2 − dz² is −0.02, with z along the axis of Vzz; Ir2's d orbitals hold 8.08 electrons, and dxy + dx²−y² − (dxz + dyz)/2 − dz² is −0.07, with z along the axis of Vzz. These counts move charge from anions to cations, so they compare only between sites with like neighbours, and to about 0.03 electron. A positive imbalance makes Vzz more positive, but uneven p orbitals, which aren't counted, often outweigh it.", "The isomer shift is against Ir metal, from the density at the nucleus by a straight line that is fitted to the measured shifts of 7 sites. So few sites make the known error itself unsure, and five of them are complex ions, which we calculated in salts of our own choice.", "The remaining notes are on the crystal's structure and ground state.", "In its magnetic order, a distortion shifts atoms by up to 0.04 Å, which is averaged out in the structure that is given."]}, "run_times": {"this_property": ["r²SCAN single point with electric field gradients (24 atoms, 576 k-points, spin-polarised): 4.4 min on 16 vCPUs (Intel Xeon).", "r²SCAN single point with electric field gradients on a coarser k-mesh as a check (24 atoms, 280 k-points, spin-polarised): 92 s on 16 vCPUs (Intel Xeon).", "r²SCAN single point (24 atoms, 280 k-points, spin-polarised): 58 s on 16 vCPUs (AMD EPYC).", "Together these used 1.8 vCPU-hours."]}}